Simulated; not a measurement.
{"formula": "LiScOS", "space_group": "P2_1/c", "property": "orbital make-up of the electronic states", "method": {"name": "r²SCAN, with Löwdin's projections of the states", "program": "our DFT code", "known_error": "In our tests on 61 crystals, our DFT code and VASP agreed within 0.05 eV on a centre and 1 point on a share nine times in ten, but another choice of orbitals often changes a share by 10 to 60% of itself, and typically moves a centre by 0.1 eV, or by 0.3 for an early metal's d and 0.7 for a metal's p."}, "notes": ["Our DFT code projects the states on free atoms' orbitals, made orthogonal by Löwdin's method, and our own script averages over energy, so counts and shares are approximate.", "A shell's centre is the mean energy of the middle 80% of its filled states, over all its element's atoms, and its marks are the means around their 10% and 90% points. Its count includes its share of the bonds, so a formally empty shell has one too.", "What a shell has below the lowest energy that is counted, as in the 2s bands of N, O and F, is left out, so its count can be short.", "Energies are from the valence-band top, and states are counted down to −12 eV. A shell may have gaps between its marks, so its centre is a mean and needn't be a level. Weight in a distant band can pull a mark far out, and the centre too.", "The shares of the highest filled and the lowest empty state are means over any states that are degenerate with them. Those within 0.3 eV can differ, since a flatter band nearby can outweigh that state.", "The rest of the states lies in shells that aren't named, such as most elements' outer s, or in no orbital, as between the atoms. Most metals' empty p shells aren't projected on, so their neighbours' counts and shares take in part of that weight.", "The d shell of Sc is wide enough to take in part of the neighbours' states, so its weight in the filled states can be too high.", "The remaining notes are on the crystal's structure and ground state.", "The gap in r²SCAN is typically 20 to 30% too narrow, by our tests."], "structure": {"cell": {"a": 6.072, "b": 6.709, "c": 5.939, "beta": 100.35}, "sites": [["Li", "4e", 0.0785, 0.2403, 0.4151], ["Sc", "4e", 0.4785, 0.6229, 0.2744], ["O", "4e", 0.3687, 0.1483, 0.8882], ["S", "4e", 0.212, 0.6003, 0.864]], "relaxed_in": "r²SCAN", "starting_structure": "a calculated one from the Open Quantum Materials Database"}, "values": {"filled_shells": {"Sc 3d": {"electrons_per_atom": 1.4, "centre_eV": -2.77, "lower_mark_eV": -6.1, "upper_mark_eV": -1.0}, "O 2p": {"electrons_per_atom": 5.0, "centre_eV": -2.87, "lower_mark_eV": -3.9, "upper_mark_eV": -1.4}, "S 3p": {"electrons_per_atom": 5.1, "centre_eV": -1.55, "lower_mark_eV": -3.2, "upper_mark_eV": -0.4}}, "shares_within_0.3_eV_of_the_valence_band_top_percent": {"S 3p": 83, "O 2p": 10, "Sc 3d": 5, "the rest": 2}, "shares_within_0.3_eV_of_the_conduction_band_bottom_percent": {"Sc 3d": 84, "S 3p": 5, "O 2p": 4, "the rest": 8}, "shares_of_the_highest_filled_state_percent": {"S 3p": 85, "O 2p": 10, "Sc 3d": 3, "the rest": 2}, "shares_of_the_lowest_empty_state_percent": {"Sc 3d": 86, "S 3p": 4, "O 2p": 3, "the rest": 7}}, "ground_state": {"method": "r²SCAN", "program": "our DFT code", "energy_above_hull_meV_per_atom": 65, "magnetic_order": "none"}, "run_times": {"this_property": ["Our DFT code, r²SCAN single point with density of states (16 atoms, 100 k-points, 900-point k-mesh for the density of states): 76 s on 16 vCPUs (Intel Xeon)."]}}